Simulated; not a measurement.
{"formula": "Mo2Pd9Zn", "space_group": "P4/mmm", "property": "altermagnetism and spin splitting", "method": {"name": "r²SCAN", "program": "dft", "known_error": "Its classing of a given order agreed with a second analysis for all 137 antiferromagnets in our tests, so it is as sure as the calculated order and structure."}, "notes": ["The remaining notes are on the crystal's structure and ground state.", "r²SCAN can give a metal moments that are too large, or that the real one lacks, and can choose the wrong order."], "caution": "The crystal's structure or ground state is in some doubt; see the notes after the results.", "values": {"is_altermagnet": false, "largest_spin_moment_within_a_sphere_μB": 1.06}, "structure": {"cell": {"a": 3.891, "c": 11.761}, "sites": [["Mo", "2g", 0, 0, 0.3262], ["Pd", "1c", 0.5, 0.5, 0], ["Pd", "2e", 0, 0.5, 0.5], ["Pd", "2h", 0.5, 0.5, 0.3348], ["Pd", "4i", 0, 0.5, 0.1689], ["Zn", "1a", 0, 0, 0]], "relaxed_in": "r²SCAN", "starting_structure": "a calculated one from the Alexandria database"}, "ground_state": {"method": "r²SCAN", "program": "dft", "energy_above_hull_meV_per_atom": 60, "magnetic_order": "antiferromagnetic", "kind_of_order_is_decided_in_this_method": false}, "notes_on_the_results": {"notes": ["In the calculated order, spins are parallel out to 6.86 Å, and opposed in all of the Mo–Mo pairs at 7.67 Å and in none at 7.78 Å. The real crystal's pattern can be another.", "It isn't an altermagnet, since a translation takes one spin's atoms to the other's, which makes the two spins' bands the same at every k-point. None of the orders that were searched is one.", "The remaining notes are on the crystal's structure and ground state.", "The magnetic order is undecided, since the lowest states are too close to rank with confidence."]}}